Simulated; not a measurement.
{"formula": "La2Co", "space_group": "R-3m", "property": "electric field gradients and quadrupole couplings", "method": {"name": "r²SCAN", "program": "dft", "known_error": "In our tests on 74 crystals, 83 quadrupole couplings of various elements lay typically 10% from the measured ones, and within 25% four times in five, though small ones can be far off."}, "notes": ["The gradients are for atoms at rest. Vzz is the tensor's principal value of largest size. A coupling is the size of eQVzz/h, for the isotope's tabulated quadrupole moment Q (Stone, IAEA, INDC(NDS)-0833, 2021).", "The remaining notes are on the crystal's structure and ground state.", "r²SCAN puts the magnetic metals Cr, Fe and Co too low in energy beside many of their compounds, so one that has been made can seem unstable, most of all where that element is among its competing phases."], "caution": "Some of these results are doubtful; see the notes after them.", "structure": {"cell": {"a": 4.109, "c": 18.12}, "sites": [["La", "6c", 0, 0, 0.2543], ["Co", "3a", 0, 0, 0]], "relaxed_in": "r²SCAN", "starting_structure": "a calculated one from the Alexandria database"}, "values": {"sites": {"La": {"Vzz_1e21_V_per_m2": 6.78, "asymmetry": 0.0, "isotope": "139La", "quadrupole_coupling_size_MHz": 33.8, "highest_NQR_line_MHz": 7.24}, "Co": {"Vzz_1e21_V_per_m2": -1.13, "asymmetry": 0.0, "Vzz_axis": "along c", "isotope": "59Co", "quadrupole_coupling_size_MHz": 11.5, "highest_NQR_line_MHz": 2.46}}}, "ground_state": {"method": "r²SCAN", "program": "dft", "energy_above_hull_meV_per_atom": 95, "magnetic_order": "none"}, "notes_on_the_results": {"notes": ["By Löwdin's projections, Co's d orbitals hold 8.03 electrons, and dxy + dx²−y² − (dxz + dyz)/2 − dz² is 0.00, with z along the axis of Vzz. These counts move charge from anions to cations, so they compare only between sites with like neighbours, and to about 0.03 electron. A positive imbalance makes Vzz more positive, but uneven p orbitals, which aren't counted, often outweigh it.", "At La, a coarser mesh of k-points may change the gradient by up to a quarter, or by 0.04 × 10²¹ V/m² where it is small.", "The remaining notes are on the crystal's structure and ground state.", "Another structure of this formula, one from Alexandria in space group Pnma, lies 65 meV per atom below the crystal."]}, "run_times": {"this_property": ["r²SCAN single point with electric field gradients (3 atoms, 12,544 k-points): 26 s on 16 vCPUs (Intel Xeon).", "r²SCAN single point with electric field gradients (3 atoms, 5,324 k-points): 52 s on 4 vCPUs (Intel Xeon).", "r²SCAN single point (3 atoms, 2,560 k-points): 43 s on 4 vCPUs (Intel Xeon).", "Together these used 13 vCPU-minutes."]}}